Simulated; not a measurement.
{"formula": "Rb3SBr", "space_group": "Pnma", "property": "electric field gradients and quadrupole couplings", "method": {"name": "r²SCAN+rVV10", "program": "dft", "known_error": "In our tests on 74 crystals, 83 quadrupole couplings of various elements lay typically 10% from the measured ones, and within 25% four times in five, though small ones can be far off."}, "notes": ["The gradients are for atoms at rest. Vzz is the tensor's principal value of largest size. A coupling is the size of eQVzz/h, for the isotope's tabulated quadrupole moment Q (Stone, IAEA, INDC(NDS)-0833, 2021). A site's number counts its element's sites in the structure's order.", "The remaining notes are on the crystal's structure and ground state.", "The gap in r²SCAN+rVV10 is typically 20 to 30% too narrow, by our tests."], "caution": "Some of these results are doubtful; see the notes after them.", "values": {"sites": {"Rb1": {"Vzz_1e21_V_per_m2": 2.89, "asymmetry": 0.39, "isotope": "87Rb", "quadrupole_coupling_size_MHz": 9.33, "highest_NQR_line_MHz": 4.78}, "Rb2": {"Vzz_1e21_V_per_m2": 2.71, "asymmetry": 0.14, "isotope": "87Rb", "quadrupole_coupling_size_MHz": 8.76, "highest_NQR_line_MHz": 4.39}, "Rb3": {"Vzz_1e21_V_per_m2": 6.01, "asymmetry": 0.3, "isotope": "87Rb", "quadrupole_coupling_size_MHz": 19.4, "highest_NQR_line_MHz": 9.85}, "S": {"Vzz_1e21_V_per_m2": 1.28, "asymmetry": 0.74, "isotope": "33S", "quadrupole_coupling_size_MHz": 2.14, "highest_NQR_line_MHz": 1.16}, "Br": {"Vzz_1e21_V_per_m2": 2.92, "asymmetry": 0.93, "Vzz_axis": "along b", "isotope": "79Br", "quadrupole_coupling_size_MHz": 21.8, "highest_NQR_line_MHz": 12.4}}}, "structure": {"cell": {"a": 8.46, "b": 4.965, "c": 18.077}, "sites": [["Rb", "4c", 0.0124, 0.25, 0.0952], ["Rb", "4c", 0.1375, 0.25, 0.712], ["Rb", "4c", 0.3667, 0.25, 0.952], ["S", "4c", 0.2655, 0.25, 0.5497], ["Br", "4c", 0.1508, 0.25, 0.2985]], "relaxed_in": "r²SCAN+rVV10", "starting_structure": "a calculated one from the Alexandria database"}, "ground_state": {"method": "r²SCAN+rVV10", "program": "dft", "energy_above_hull_meV_per_atom": 34, "magnetic_order": "none"}, "notes_on_the_results": {"notes": ["By Löwdin's projections, Br's p orbital along the axis of Vzz holds 1.92 electrons, and the two across it 1.93 each on average. These counts move charge from anions to cations, so they compare only between sites with like neighbours, and to about 0.03 electron. In our tests an imbalance of under 0.2 electron followed the gradient poorly.", "Where the asymmetry is near 1, Vzz's sign and axis say little."]}, "run_times": {"this_property": ["r²SCAN+rVV10 single point with electric field gradients (20 atoms, 48 k-points): 14 s on 16 vCPUs (Intel Xeon).", "r²SCAN+rVV10 single point (20 atoms, 48 k-points): 23 s on 16 vCPUs (Intel Xeon).", "Together these used 9.9 vCPU-minutes."]}}